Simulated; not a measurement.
{"formula": "TlCaBrCl2", "space_group": "Cmcm", "property": "orbital make-up of the electronic states", "method": {"name": "r²SCAN+rVV10, with Löwdin's projections of the states", "program": "our DFT code", "known_error": "In our tests on 61 crystals, our DFT code and VASP agreed within 0.05 eV on a centre and 1 point on a share nine times in ten, but another choice of orbitals often changes a share by 10 to 60% of itself, and typically moves a centre by 0.1 eV, or by 0.3 for an early metal's d and 0.7 for a metal's p."}, "notes": ["Our DFT code projects the states on free atoms' orbitals, made orthogonal by Löwdin's method, and our own script averages over energy, so counts and shares are approximate.", "A shell's centre is the mean energy of the middle 80% of its filled states, over all its element's atoms, and its marks are the means around their 10% and 90% points. Its count includes its share of the bonds, so a formally empty shell has one too.", "Energies are from the valence-band top, and states are counted down to −17 eV. A shell may have gaps between its marks, so its centre is a mean and needn't be a level. Weight in a distant band can pull a mark far out, and the centre too.", "The shares of the highest filled and the lowest empty state are means over any states that are degenerate with them. Those within 0.3 eV can differ, since a flatter band nearby can outweigh that state.", "The rest of the states lies in shells that aren't named, such as most elements' outer s, or in no orbital, as between the atoms. Most metals' empty p shells aren't projected on, so their neighbours' counts and shares take in part of that weight.", "The empty d shell of Ca is projected on for the shares, and not for the counts.", "The d shell of Ca is wide enough to take in part of the neighbours' states, so its weight in the filled states can be too high.", "These states are calculated without spin–orbit coupling, which would split Br 4p and Tl 6p.", "The remaining notes are on the crystal's structure and ground state.", "Without spin–orbit coupling, the gap in r²SCAN+rVV10 of a halide of Tl or Pb is typically about 10% too narrow.", "With spin–orbit coupling a gap in r²SCAN+rVV10 is usually too narrow, so it needn't be nearer the real one than the gap without."], "structure": {"cell": {"a": 4.049, "b": 13.002, "c": 10.94}, "sites": [["Tl", "4c", 0, 0.243, 0.25], ["Ca", "4a", 0, 0, 0], ["Br", "4c", 0, 0.9373, 0.25], ["Cl", "8f", 0, 0.3635, 0.5431]], "relaxed_in": "r²SCAN+rVV10", "starting_structure": "a calculated one, made by putting other elements into a structure from the Materials Project or the Crystallography Open Database and relaxing it with the learned potential PET-OMat"}, "values": {"filled_shells": {"Tl 6s": {"electrons_per_atom": 1.9, "centre_eV": -2.99, "lower_mark_eV": -4.3, "upper_mark_eV": -0.3}, "Tl 6p": {"electrons_per_atom": 0.8, "centre_eV": null, "lower_mark_eV": null, "upper_mark_eV": -1.2}, "Br 4p": {"electrons_per_atom": 5.6, "centre_eV": -1.39, "lower_mark_eV": -2.7, "upper_mark_eV": -0.4}, "Cl 3p": {"electrons_per_atom": 5.7, "centre_eV": -1.73, "lower_mark_eV": -2.8, "upper_mark_eV": -0.9}}, "shares_within_0.3_eV_of_the_valence_band_top_percent": {"Br 4p": 42, "Cl 3p": 29, "Tl 6s": 25, "Ca 3d": 2, "Tl 6p": 1, "the rest": 1}, "shares_within_0.3_eV_of_the_conduction_band_bottom_percent": {"Tl 6p": 72, "Ca 3d": 8, "Cl 3p": 5, "Br 4p": 4, "the rest": 10}, "shares_of_the_highest_filled_state_percent": {"Br 4p": 54, "Tl 6s": 25, "Cl 3p": 19, "Ca 3d": 1, "the rest": 1}, "shares_of_the_lowest_empty_state_percent": {"Tl 6p": 64, "Ca 3d": 14, "Cl 3p": 2, "the rest": 20}}, "ground_state": {"method": "r²SCAN+rVV10", "program": "our DFT code", "energy_above_hull_meV_per_atom": 21, "magnetic_order": "none"}, "notes_on_the_results": {"notes": ["Part of Tl 6p lies far down, among the s bands, which pull its lower mark down to −13.8 eV, and can pull its centre too, which comes out at −4.26 eV, so neither is given as a value."]}, "run_times": {"this_property": ["Our DFT code, r²SCAN+rVV10 single point with density of states, 2 runs (10 atoms, 147 k-points, 980-point k-mesh for the density of states): 17 to 28 s each on 16 vCPUs.", "Of these, the runs added for the analysis of the shells (methods run: r²SCAN+rVV10) used 7.5 vCPU-minutes.", "Of these, the runs added for the analysis of the band edges (methods run: r²SCAN+rVV10) used 4.5 vCPU-minutes.", "A calculation may also rest on runs that weren't added for it."]}}